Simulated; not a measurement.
{"formula": "YSi3N5", "space_group": "P2_12_12_1", "property": "point defect", "of": {"defect": "Y vacancy"}, "method": {"name": "r²SCAN supercell at one k-point, searched from several starting structures in PBEsol, corrected for its size, and set against HSE06's band edges", "program": "VASP 6.6.1, with our DFT code for the band edges and the permittivity, and pydefect 0.10.1 for the correction", "known_error": "This sort of defect wasn't checked systematically, but donors' levels deeper than 0.1 eV were 0.4 eV from measured ones on average, and anion vacancies' 0.6 eV, and localised holes were up to 0.8 eV too deep; formation energies were 0.5 eV off for Schottky and Frenkel pairs, nearly all in halides, and a like calculation of neutral oxygen vacancies was 0.8 eV off."}, "notes": ["Charges from +3 to −3 were calculated, in a supercell of 72 atoms whose images lie 9.1 Å apart. There, at one mean-value k-point, away from Γ, VASP relaxed 44 defect structures with PBEsol, and then, with r²SCAN, the best at each charge that the defect held. A relaxation stops, often at its first step in the second functional, once it is predicted to gain under 4 meV more in the first or 8 meV in the second, and that gain is counted. One that runs out of steps may have up to 50 meV left. The size correction (after Kumagai and Oba) uses a static permittivity of 12.4 to 17.3 by axis.", "The remaining notes are on the crystal's structure and ground state.", "The gap in r²SCAN is typically 20 to 30% too narrow, by our tests."], "caution": "Some of these results are doubtful; see the notes after them.", "values": {"host_band_gap_eV": 5.14, "stable_charges": null, "transition_levels": [{"charges": "-1/-2", "above_valence_band_eV": null, "below_conduction_band_eV": null}, {"charges": "-2/-3", "above_valence_band_eV": 2.05, "below_conduction_band_eV": 3.09, "kind": "hole localised at the defect"}], "formation_energy_with_fermi_level_at_valence_band_top_eV": {"+3": 4.88, "+1": 6.22, "-1": null, "-2": 9.26, "-3": 11.31}, "formation_energy_with_fermi_level_in_mid_gap_eV": 3.59, "growth_for_these_energies": {"favours_the_defect": "most", "chemical_potentials_from_elements_at_0_K_eV": {"Y": -3.21}, "in_equilibrium_with": ["the phases into which the crystal would decompose, in its place", "N₂ gas at 1000 K and 1 bar", "solid Si₃N₄ from the Materials Project", "solid Y₃Si₆N₁₁ from the Materials Project"]}, "opposite_growth": {"chemical_potentials_from_elements_at_0_K_eV": {"Y": -1.99}, "in_equilibrium_with": ["the phases into which the crystal would decompose, in its place", "elemental Si", "solid Si₃N₄ from the Materials Project", "solid Y₃Si₆N₁₁ from the Materials Project"], "adds_to_formation_energy_eV": 1.21}, "unpaired_electrons": {"-2": 1, "-3": 0}, "capture_of_a_carrier": {"charge_before": -2, "captures": "electron", "zero_phonon_line_eV": 3.09, "relaxation_energy_eV": 0.78, "mean_phonon_energy_meV": 87, "huang_rhys_factor": 8.9, "classical_barrier_to_nonradiative_capture_eV": 1.73, "emission_peak_if_radiative_eV": 2.32, "emission_width_at_300_K_eV": 0.63}}, "structure": {"cell": {"a": 4.715, "b": 7.74, "c": 11.158}, "sites": [["Y", "4a", 0.0034, 0.0536, 0.3201], ["Si", "4a", 0.0039, 0.7914, 0.5824], ["Si", "4a", 0.0318, 0.6626, 0.8354], ["Si", "4a", 0.0412, 0.9634, 0.0399], ["N", "4a", 0.0782, 0.8431, 0.9163], ["N", "4a", 0.1812, 0.8819, 0.1693], ["N", "4a", 0.183, 0.7045, 0.6994], ["N", "4a", 0.2048, 0.4782, 0.9002], ["N", "4a", 0.2275, 0.1452, 0.9839]], "relaxed_in": "r²SCAN", "starting_structure": "a guess, made by putting other elements into another crystal's structure, and relaxing or resizing it with learned potentials"}, "ground_state": {"method": "r²SCAN", "program": "our DFT code", "energy_above_hull_meV_per_atom": 31, "magnetic_order": "none"}, "notes_on_the_results": {"notes": ["Aligned by the mean electrostatic potential, HSE06's valence-band top lies 0.61 eV below r²SCAN's, and its conduction-band bottom 0.21 eV above r²SCAN's, whose gap is 4.33 eV with the supercell's settings. Unless it is said below, a deep level stays put while those edges move, so its depth changes by that edge's shift.", "At the level (−2/−3) the hole is localised on a single N (one with 2 Si and 1 Y neighbours). Its energy is taken from the orbital that it empties, in the distorted cell with that orbital filled, since r²SCAN would spread it out, and moves with the valence-band top from r²SCAN to HSE06.", "At a charge of −3, its 6 nearest N (at first 2.30 to 2.74 Å away) move by 0.1 to 0.5 Å outwards. At a charge of +1, one N atom nearby moves 1.0 Å away from the site, and then has 1 N at 1.54 Å and 2 Si at 1.74 to 1.78 Å, while 3 other N atoms move 0.9 to 1.0 Å, and 4 atoms have between them formed 2 N–N bonds of 1.54 to 1.58 Å. At a charge of +3, one N atom nearby moves 2.6 Å, into the empty site, and then has 1 N at 1.12 Å. At a charge of −2 the defect has the localised hole. 55% of its orbital is on one N, with 24% in all on two more N nearby. The first N's 2 bonds to Si, of 1.65 Å, lengthen by 0.05 Å, and its bond to Y, of 2.46 Å, lengthens by 0.10 Å. Farther out, one N at 2.53 Å moves most, by 0.14 Å.", "These energies put the crystal 31 meV per atom above its competing phases of other formulas, so it is taken as level with them, which narrows the chemical potentials' range or fixes them.", "At a charge of −2 the defect can capture an electron from the conduction-band bottom, which frees 3.09 eV. The atoms then move, by 1.7 amu^½ Å in mass-weighted distance, and give 0.78 eV to phonons, so the emission peaks at 2.32 eV. Of that relaxation, 0.24 eV is the correction for the cell's size, mostly for the ions' polarisation beyond it. The motion and its forces are only those within the cell. By the forces that set off that motion, the phonons' mean energy is 87 meV, and so the Huang–Rhys factor is 8.9. That makes the band 0.61 eV wide at half its height in the cold, and 0.63 eV at 300 K. The two states' parabolas cross 1.7 eV up, which is the classical barrier to capture without light. Any error in HSE06's gap passes into these energies. Stiff modes rule the phonons' mean energy, so the Huang–Rhys factor is a lower bound. The electron is taken from its band's edge, though by this method it first traps itself in this crystal, by 0.51 eV, which would lower the zero-phonon line by as much. In our tests in GaN, this method's emission peaks were 0.15 to 0.9 eV too low.", "At a charge of 0 at least one starting structure didn't settle, or rearranged the whole cell, and is left out. At a charge of −1 or above, the vacancy's holes can bond the anions around it in many ways. So further starting structures brought those anions together, or moved one towards the empty site. The most promising new structures, if any, were also relaxed in r²SCAN, and count where it finds them clearly lower. A still lower one isn't ruled out.", "These further numbers aren't settled. States at a charge of +2, 0 and −1 aren't counted, since this method can't put a further, loosely held hole on the same footing as the trapped first one. If they are counted, then by r²SCAN's own states, at +3, +2, +1, 0, −1, −2 and −3, without the trapped one, (0/−1) lies 0.21 eV inside the valence band, (+3/+2) lies 0.28 eV above the valence-band top, (+2/−1) lies 0.90 eV above the valence-band top and (−1/−2) lies 1.54 eV above the valence-band top.", "By this method a hole also traps itself in the perfect crystal, by 0.58 eV, so no more than the rest of its depth binds it to the defect. Whether a charge more positive than −1 is stable isn't known, since that turns on an energy that this method can't give.", "These numbers aren't settled, and are only for information. The charges that came out stable are +3, +1, −2 and −3. With the Fermi level at the valence-band top, the formation energy came out at 9.01 eV or less at a charge of −1. A bound isn't a run's energy, but that of the next charge with a weakly bound carrier added. Counted from the valence-band top, the runs put the level (+3/+1) at 0.67 eV and the level (+1/−2) at 1.01 eV.", "N₂ is taken as no richer than at 1000 K and 1 bar, and all else is at 0 K. With the Fermi level less than 1.37 eV below the conduction-band bottom its energy is below zero, so it would form until it had pushed the Fermi level back.", "The size correction reaches 1.9 eV, so the energy at a charge of −3 is less sure. Only the nearest neighbours are listed, so longer bonds may be left out. HSE06 often makes so wide a gap too narrow, by a few tenths of an eV or, in the widest, by over 2 eV, so levels may lie further from one edge or both than is given, and one just inside the true gap may be missed. The edges' error also passes into the formation energies of charged states, and of those with a shallow or localised carrier."]}, "run_times": {"this_property": ["Our DFT code, r²SCAN single point (36 atoms, 30 k-points): 22 s on 4 vCPUs (AMD EPYC).", "Our DFT code, HSE06 single point with band energies (36 atoms, 18 k-points, bands at 6 k-points): 3.4 min on 16 vCPUs (AMD EPYC).", "Our DFT code, r²SCAN single point with band energies (36 atoms, 72 k-points, bands at 4 k-points): 16 s on 16 vCPUs (AMD EPYC).", "Our DFT code, r²SCAN DFPT Γ-point phonons, permittivity and Born charges with their ground state (36 atoms, 30 k-points, further k-points of its own for the field's response): 2.4 min on 16 vCPUs (AMD EPYC).", "pydefect, finite-size charge corrections, 59 runs: 2 to 7 s each on 4 vCPUs, summing to 2.5 min.", "Its runs, timed or not, include those on the perfect crystal, and any on an element, but not those behind its hull of competing phases."]}}